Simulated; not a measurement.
{"formula": "Ni3InAl2", "space_group": "P4/mmm", "property": "barrier to an atom's migration", "of": {"atom": "Ni", "mechanism": "interstitial", "path": "the easiest"}, "method": {"name": "r²SCAN in a supercell, on paths from nudged elastic bands in the learned potential PET-MAD", "program": "The DFT code, with UPET 0.3.1 and ASE 3.30 for the paths", "known_error": ""}, "notes": ["The barrier is the least energy, above the lowest form of one isolated interstitial, at which the hops that were found join into an endless path. The energy to make the interstitial, its binding to other defects, and zero-point motion are left out.", "The supercell has 54 atoms and repeats every 8.8 Å, with the crystal's lattice held. The interstitial is neutral, since the crystal is a metal.", "The potential's own figures, the hops' lengths and the size corrections come from structures that the learned potential PET-MAD relaxed and DFT didn't. The potential was trained on r²SCAN.", "Each energy has its own size correction, for the strain between the defect and its periodic copies, which the potential finds in a cell of 216 atoms.", "An element's sites are numbered in the order in which the structure lists them.", "The search follows a limited number of forms and hops, and can miss a lower path.", "Fixed settings of the search for hops, unless a run says otherwise: BFGS relaxes the defect's forms to 0.015 eV/Å or for 150 steps, whichever comes first. Each hop is first relaxed halfway along, in up to 5 of the roomiest ways past the atoms in between. Only hops that may bear on a barrier, and a few more, get a band, by one of those ways. Another way gets one only if its middle lies below that band's top, so a lower way can be missed. A band starts with 5 to 9 images between its ends, and has springs of 1 eV/Å² and the improved tangent. FIRE moves it to 0.3 eV/Å or for 25 steps, and then, with its top image climbing and looser limits for the others, to 0.04 eV/Å or for 80 steps. A band that passes a resting place is split there. A top image that hasn't settled is then moved on its own, by BFGS. A hop is given up if its ends relax to other places, if over 0.12 eV/Å is left on its top image, or if an atom jumps over 2.2 Å between images. In a larger cell BFGS relaxes each form and saddle to 0.01 eV/Å or for 110 steps, with a saddle kept from moving along its unstable mode, or along its band if none is found. It counts as lost there if its fastest atom's distance to one of its 4 nearest neighbours changes by over 0.3 Å. Any band still running 120 minutes into the search is stopped, and so is any relaxation at 180 minutes.", "Fixed settings of the denser bands in PET-MAD: up to 12 hops that still have no saddle, and may decide the easiest path or the barrier that was asked for, get such bands from two starts, and keep the lower. Those have 7 to 35 images between their ends, whatever number the run has set, and springs of 5 eV/Å². FIRE moves them whole for up to 250 steps, and only then do their top images climb, by BFGS. They are given up 220 minutes into the search, and in this potential the search's other two limits on time are 180 minutes longer than usual.", "Fixed settings of DFT's correction of a hop: it takes up to 10 quasi-Newton steps, which start from the potential's force constants and move no atom over 0.2 Å. They end once the next is predicted to change the energy by under 0.02 eV, or 0.06 after the last that is allowed, and that change is added. A saddle whose first forces reach 0.15 eV/Å (rms) is also tested by a step off it, if any step is left."], "values": {"barrier_eV": 0.22, "path_crosses_the_crystal": "in the ab plane", "hops_calculated_in_DFT": [{"between": "form A and form A", "atoms_move_by_Å": [1.45, 1.05, 1.05], "saddle_above_the_lowest_form_eV": 0.22}], "neighbours_of_the_atom_that_moves_farthest": {"at_the_limiting_saddle": "1 Al at 2.08 Å and 2 Ni at 2.17 Å", "nearest_other_atom_there": "In at 2.36 Å", "nearest_Al_there_had_they_not_moved": "1.49 Å"}, "size_correction_in_the_barrier_eV": -0.02, "by_the_learned_potential_alone": {"barrier_eV": 0.27, "energies_along_the_limiting_hop_without_size_correction_eV": [0.01, 0.12, 0.24, 0.29, 0.24, 0.12, 0.01], "limiting_hop_bows_by_Å": 0.2}}, "structure": {"cell": {"a": 2.927, "c": 9.004}, "sites": [["Ni", "1a", 0, 0, 0], ["Ni", "2g", 0, 0, 0.3017], ["In", "1d", 0.5, 0.5, 0.5], ["Al", "2h", 0.5, 0.5, 0.1558]], "relaxed_in": "r²SCAN", "starting_structure": "a calculated one from the Alexandria database"}, "ground_state": {"method": "r²SCAN", "program": "dft", "energy_above_hull_meV_per_atom": 39, "magnetic_order": "none"}, "notes_on_the_results": {"notes": ["As the potential relaxes it, without DFT, the interstitial can rest in several forms. Form A is a pair of Ni atoms 2.09 Å apart, in place of one on a site of Ni2. Form B, which is 0.17 eV higher, is a pair of Ni atoms 2.08 Å apart, in place of one on a site of Ni1. Form C, which is 0.35 eV higher, is a pair of Ni atoms 2.08 Å apart, in place of one on a site of Ni1. Form D, which is 0.31 eV higher, is at (0.16, 0.50, 0.06), with 3 Al at 2.08 to 2.28 Å and 2 Ni at 2.14 Å.", "For the interstitial, DFT's energy is that of a structure which the potential relaxed and DFT didn't, since DFT's forces on it were already small.", "On the potential's interstitial and saddle, r²SCAN found forces of 0.06 eV/Å (rms). Relaxing the saddle in r²SCAN moved atoms by up to 0.08 Å. That took 1 step for the saddle.", "Of 40 candidate hops, the potential has a finished band for 16. The search dropped 24 of the 40 beforehand, for lying over about 5 eV halfway or for sliding to another resting place. With no correction for the cell's size, it has the limiting hop's top at 0.29 eV. The lowest hops that this calculation left to the potential are one from form B to form D, in which 2 atoms move together, by 1.04 and 0.82 Å, with its top at 0.37 eV; one from form D to form C, in which 2 atoms move together, by 1.03 and 0.95 Å, at 0.45 eV; one from form A to form A, in which the interstitial only turns in place, 2 atoms moving by 1.48 and 1.48 Å, at 0.49 eV.", "Joining hops into one network in all three directions takes 0.98 eV without a size correction, by a calculation that rests partly on structures which only the potential relaxed.", "In the supercell the potential has 0.29 eV for the saddle that limits its own easiest path, and on the same structures, with no atom moved, a second potential, PET-OMat, has 0.24 eV."]}, "run_times": {"this_property": ["The learned potential PET-MAD, relaxations and nudged elastic bands for an interstitial's hops, then single points of the smaller cell in PET-OMat (55 atoms, at least 16 paths, minima and saddles relaxed again with 217 atoms): 18 min on 16 vCPUs (AMD EPYC).", "The learned potential PET-MAD, finite-difference Hessian to precondition DFT's steps, 2 runs (55 atoms): 47 to 49 s each on 4 vCPUs (AMD EPYC).", "r²SCAN single point, 3 runs (55 atoms, 5×5×5 k-mesh): 70 s to 2.5 min each on 16 vCPUs (Intel Xeon), summing to 5.4 min.", "Together these used 6.4 vCPU-hours."]}}